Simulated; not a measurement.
{"material": "amorphous In₈₁Mg₁₉ oxide", "nominal_atomic_percent": {"In": 33.68, "Mg": 7.9, "O": 58.42}, "how_its_cells_were_made": "The learned potential PET-MAD-S 1.6 cooled 6 melts of about 101 atoms (starting temperature 3100 to 3500 K) at 67 to 210 K/ps, with its pressure corrected to DFT's, to 45% of their starting temperature, and then to 300 K in a few ps. VASP, in r²SCAN+rVV10 without spin, then relaxed each glass's atoms and volume at 0 K. Springs kept the hot anions from pairing. So fast a quench leaves more disorder than a real glass has, and the composition may really crystallise or unmix.", "cell": "Number 2 of 6. One cell's values scatter about the glass's.", "atoms_in_the_cell": {"In": 34, "Mg": 8, "O": 59}, "structure": {"method": "A learned potential's quench, last relaxed in r²SCAN+rVV10 by our DFT code.", "cubic_cell_side_angstrom": 10.9, "positions_angstrom": {"In": [[6.35, 8.28, 8.31], [3.06, 1.19, 1.63], [0.84, 6.55, 8.37], [2.16, 0.34, 5.09], [10.25, 8.23, 2.63], [5.67, 0.13, 3.77], [10.28, 0.61, 0.29], [2.08, 6.09, 3.27], [8.64, 5.94, 7.99], [3.52, 6.99, 0.12], [4.86, 4.35, 2.14], [4.44, 2.19, 9.76], [4.87, 0.59, 6.89], [1.47, 3.26, 3.56], [7.46, 0.26, 8.67], [6.88, 1.92, 0.87], [1.76, 1.06, 8.54], [9.14, 3.16, 9.55], [0.17, 6.07, 0.45], [6.53, 5.56, 5.31], [10.05, 0.23, 3.69], [7.73, 2.6, 4.31], [1.51, 3.72, 9.91], [2.03, 3.76, 6.6], [0.68, 8.06, 5.46], [2.53, 9.17, 2.6], [8.91, 8.37, 10.5], [4.4, 8.17, 5.4], [4.22, 5.5, 7.93], [6.68, 5.25, 10.51], [10.51, 9.8, 7.75], [7.9, 8.61, 5.22], [9.82, 5.13, 5.04], [8.07, 5.47, 2.4]], "Mg": [[10.23, 2.05, 6.55], [6.95, 3.15, 7.32], [3.12, 9.09, 8.02], [4.5, 3.2, 4.92], [9.96, 3.29, 1.67], [5.53, 7.57, 2.67], [1.15, 9.15, 10.73], [4.5, 9.87, 10.74]], "O": [[6.97, 1.31, 2.78], [5.32, 4.33, 6.56], [3.49, 5.79, 1.81], [0.74, 2.84, 8.09], [4.94, 0.82, 0.54], [0.72, 9.61, 3.9], [6.28, 6.07, 1.57], [3.58, 2.8, 2.8], [2.97, 8.67, 9.94], [8.16, 6.55, 4.23], [2.5, 2.02, 10.6], [9.13, 3.97, 3.35], [9.77, 8.99, 6.02], [10.26, 5.08, 9.46], [9.29, 6.83, 1.31], [1.91, 10.47, 1.1], [4.32, 8.56, 1.48], [7.49, 4.36, 8.79], [4.98, 6.2, 9.73], [3.17, 2.02, 6.01], [5.93, 1.77, 8.34], [6.21, 9.65, 9.82], [8.71, 1.96, 7.85], [3.62, 0.19, 8.63], [9.69, 1.42, 2.06], [3.64, 10.84, 3.41], [0.7, 0.45, 6.71], [2.6, 7.86, 4.34], [3.35, 3.63, 8.62], [9.1, 1.3, 5.13], [10.29, 6.24, 6.81], [4.47, 7.67, 7.44], [1.28, 7.61, 1.62], [0.12, 6.62, 4.03], [1.17, 1.27, 3.51], [10.08, 9.51, 0.87], [7.26, 7.1, 6.76], [5.05, 6.56, 4.29], [6.15, 4.0, 3.75], [5.52, 3.5, 0.27], [8.77, 9.42, 3.45], [2.76, 4.54, 4.6], [10.74, 2.69, 10.8], [0.27, 3.51, 5.4], [0.7, 4.53, 2.0], [7.69, 6.99, 9.59], [3.53, 9.98, 6.13], [6.01, 9.03, 4.17], [8.76, 9.52, 8.77], [10.87, 7.73, 9.87], [2.28, 5.74, 7.16], [1.31, 8.48, 7.42], [8.26, 1.21, 10.43], [5.84, 1.63, 5.28], [8.09, 4.17, 5.97], [0.44, 10.69, 9.53], [6.53, 10.03, 6.96], [8.21, 3.94, 0.71], [1.92, 5.74, 10.18]]}}, "density": {"method": "The volume that VASP's r²SCAN+rVV10 gave after the learned potential's quench.", "known_error": "It was 4% from the measured density (root mean square) in 45 oxide glasses and dense films.", "g_per_cm3": 6.47}, "thermal_conductivity": {"method": "Calculated by the harmonic theory of Allen and Feldman, in r²SCAN+rVV10 without spin, by our plane-wave PAW DFT code. That relaxed the cell's atoms again at its volume, to 0.003 eV/Å, and found its force constants by perturbation theory, at 500 eV and Γ. They were interpolated to 4×4×4 wavevectors, with the long-ranged forces of the Born charges. A mode's diffusivity sums its couplings to the others by the heat flux, and we gave that sum's delta function a Gaussian's standard deviation of 1.1 meV, which is four spacings of the lower half of the modes. The modes have Bose–Einstein statistics, and the structure is frozen at every temperature. Anharmonicity, the long free paths of sound waves, any electrons' heat and a film's interfaces are left out.", "known_error": "It usually reads low, and it failed its check on films. For about 55 bulk oxide glasses at room temperature, it gave a median 0.8 of the measured value, and 0.65 to 1.1 for eight in ten. About a quarter of those were measured as diffusivities, which we multiplied by our own heat capacities. For 19 oxide and nitride films the median was 0.8 too, but that range was 0.5 to 1.6, and it predicted the changes between one laboratory's films no better than assuming none. In–Zn and In–Ga–Zn oxides read 0.45 to 0.75, and no oxide of Hf or Zr could be checked. Other temperatures are nearly unchecked, and the cold values can be much lower still, as Si₃N₄'s was at 100 K.", "cautions": ["Some of these results are doubtful; see the notes after them."], "at_300_k_w_per_m_k": 0.802, "along_x_y_and_z_at_300_k_w_per_m_k": [0.784, 0.796, 0.824], "by_temperature_w_per_m_k": {"100 K": 0.452, "150 K": 0.591, "200 K": 0.688, "250 K": 0.756, "300 K": 0.802, "400 K": 0.856, "500 K": 0.886, "600 K": 0.903}, "notes_on_the_results": {"cautions": ["In this cell, some interpolated modes away from Γ are imaginary, and are left out."]}}, "dielectric_response": {"method": "Perturbation theory in r²SCAN+rVV10 by our DFT code, on a shifted 2×2×2 mesh, with the ions' part from the harmonic modes at Γ. One soft mode can dominate that part in a cell.", "known_error": "These weren't themselves checked against measurements. In 356 oxide cells both constants were a median 2% above those of a method in VASP, whose static constant erred by about 25% against measured oxides. That one was 1.6 to 1.8 times too high for five of nine films with much La or Zr, and only 0.4 to 0.6 of the four highest measured constants, those of Nb₂O₅, SrTa₂O₆, LaLuO₃ and a bismuth borate.", "electronic_dielectric_constant": 4.32, "static_dielectric_constant": 17.0, "mean_born_charges_e": {"In": 3.21, "Mg": 2.1, "O": -2.14}}, "notes_on_the_results": {"remarks": ["1 of the 6 melts showed Bragg peaks at first, and ended amorphous only when cooled again, faster."]}, "run_times": ["r²SCAN+rVV10 relaxation, perturbation theory with a field and Allen–Feldman sums in our DFT code (101 atoms): 604 s on 16 vCPUs (AMD EPYC)."]}